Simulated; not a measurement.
{"material": "VAu₂ on Ge(110)", "family": "metallic compounds on silicon and germanium", "design": {"semiconductor": "Ge", "face": "(110)", "contact": "VAu2"}, "name": "VAu₂ on Ge(110)", "semiconductor": "Ge", "semiconductor_face": "(110)", "contact": "VAu2", "contact_structure": "relaxed from COD 1510476", "contact_space_group": "Cmcm", "spin": "none, so any magnetic order is left out", "terminating_element": null, "segregated_element": null, "method": "Periodic cells of alternating semiconductor and contact, each with two interfaces and its own orientation of the contact, which takes the strain. The learned potential PET-MAD chose each cell's endings and arrangement. Our DFT code then relaxed all but the semiconductor's middle in r²SCAN (PAW, 480 eV). A barrier joins r²SCAN's Fermi level to the bulk's HSE06 band edges through the electrostatic potential in that middle, with spin–orbit coupling in the valence edge. It and the interface energy are means of the cell's two interfaces. The interface energy is against the bulk semiconductor and the strained contact, whose strain energy is the learned potential's, at the chemical potentials given, which are in the middle of any range that is left free, and against the pure element for any added atoms. That with no reservoir has each cell at the potentials that favour it least, of those that the two crystals allow. A relaxation has settled once its forces are under 0.12 eV/Å and the next step promises under 0.03 eV, or once they are under 0.35 eV/Å and two steps have gained under 0.03 eV.", "check_against_measurements": {"summary": "This method failed its comparison with measurements on such contacts. Against published barriers of 12 compound contacts on Si and Ge, half of them sputtered nitrides and most with one reading, it was 0.30 eV off (root mean square). The difference between two contacts was 0.36 eV off, which is worse than the 0.26 eV of predicting none, and had the right sign in only 7 of 18 pairs that differ by 0.2 eV or more. Three of the nitrides, including the worst miss, had an amorphous layer at the interface, which the calculation lacks, but it fails without them too. SiGe and interface energies are unchecked. So these values are this method's, and aren't known to be a real contact's.", "properties": {}}, "known_limit": "In the comparison with measurements, six of the seven contacts on Ge whose electron barriers were calculated under 0.35 eV measure 0.49 to 0.60 eV. So a low calculated electron barrier on Ge, or a high one for holes, is probably not a real contact's.", "notes": ["every interface is clean and at 0 K; the search lets the outer 3 to 4 Å of each crystal mix, which for a reactive metal can take up most or all of the contact, as that may be only 11 Å thick", "the search is short and can miss the lowest arrangement, and the barriers have no image lowering or band bending", "the k-mesh is shifted to leave out the zone's centre, so states at a band's very edge aren't sampled; a negative barrier means that the Fermi level lies in the band, and its size is rough", "VASP supplied the band edges' small steps from the k-mesh to the true extrema, and the spin–orbit shift"], "caution": "Some of these results are doubtful; see the notes after them.", "electron_barrier_eV": 0.65, "hole_barrier_eV": -0.0, "hse06_band_gap_eV": 0.65, "interface_energy_J_per_m2": 0.79, "interface_energy_with_no_reservoir_J_per_m2": 0.79, "values_are": "means over the cells", "cells_without_a_result": 0, "barrier_standard_error_eV": 0.07, "barrier_standard_error_is": "from the 0.14 eV by which such a contact's cells usually scatter", "chemical_potentials_against_the_elements_eV": {"Ge": 0.0, "V": 0.02, "Au": 0.02}, "cells": [{"contact_face": "(100)", "contact_strains_percent": [3.3, -2.7], "area_angstrom2": 113.9, "formula": "Au80Ge153V30", "electron_barrier_eV": 0.67, "hole_barrier_eV": -0.01, "interface_energy_J_per_m2": 0.72, "k_mesh": [4, 2, 1], "largest_force_eV_per_angstrom": 0.107, "relaxation_settled": true, "thickest_mixed_layer_angstrom": 0.0, "contact_atoms": 110, "contact_atoms_over_3.6_angstrom_from_the_semiconductors": 87, "structure_from_the_learned_potential": {"lattice_angstrom": [[4.013, 5.676, 0.0], [-12.04, 11.351, 0.0], [3.871, -5.821, 47.295]], "species": ["V", "V", "V", "V", "V", "V", "V", "V", "V", "V", "Au", "Au", "Au", "Au", "Au", "Au", "Au", "Au", "Au", "Au", "Au", "Au", "Au", "Au", "Au", "Au", "Au", "Au", "Au", "Au", "Ge", "Ge", "Ge", "Ge", "Ge", "Ge", "Ge", "Ge", "Ge", "Ge", "Ge", "Ge", "Ge", "Ge", "Ge", "Ge", "Ge", "Ge", "Ge", "Ge", "Ge", "Ge", "Ge", "Ge", "Ge", "Ge", "Ge", "Ge", "Ge", "Ge", "Ge", "Ge", "Ge", "Ge", "Ge", "Ge", "Ge", "Ge", "Ge", "Ge", "Ge", "Ge", "Ge", "Ge", "Ge", "Ge", "Ge", "Ge", "Ge", "Ge", "Ge", "Ge", "Ge", "Ge", "Ge", "Ge", "Ge", "Ge", "Ge", "Ge", "Ge", "Ge", "Ge", "Ge", "Ge", "Ge", "Ge", "Ge", "Ge", "Ge", "Ge", "Ge", "Ge", "Ge", "Ge", "Ge", "Ge", "Ge", "Ge", "Ge", "Ge", "Ge", "Ge", "Ge", "Ge", "Ge", "Ge", "Ge", "Ge", "Ge", "Ge", "Ge", "Ge", "Ge", "Ge", "Ge", "Ge", "Ge", "Ge", "Ge", "Ge", "Ge", "Ge", "Ge", "Ge", "Ge", "Ge", "Ge", "Ge", "Ge", "Ge", "Ge", "Ge", "Ge", "Ge", "Ge", "Ge", "Ge", "Ge", "Ge", "Ge", "Ge", "Ge", "Ge", "Ge", "Ge", "Ge", "Ge", "Ge", "Ge", "Ge", "Ge", "Ge", "Ge", "Ge", "Ge", "Ge", "Ge", "Ge", "Ge", "Ge", "Ge", "Ge", "Ge", "Ge", "Ge", "Ge", "Ge", "Ge", "Ge", "Ge", "Ge", "Ge", "Au", "Au", "Au", "Au", "Au", "Au", "Au", "Au", "Au", "Au", "Au", "Au", "Au", "Au", "Au", "Au", "Au", "Au", "Au", "Au", "V", "V", "V", "V", "V", "V", "V", "V", "V", "V", "Au", "Au", "Au", "Au", "Au", "Au", "Au", "Au", "Au", "Au", "Au", "Au", "Au", "Au", "Au", "Au", "Au", "Au", "Au", "Au", "V", "V", "V", "V", "V", "V", "V", "V", "V", "V", "Au", "Au", "Au", "Au", "Au", "Au", "Au", "Au", "Au", "Au", "Au", "Au", "Au", "Au", "Au", "Au", "Au", "Au", "Au", "Au"], "cartesian_positions_angstrom": [[-8.818, 15.683, -19.471], [-5.093, 13.948, -19.482], [-4.228, 9.427, -19.449], [-1.622, 3.191, -19.425], [-7.998, 11.154, -19.474], [-9.896, 12.796, -19.454], [-2.374, 7.802, -19.405], [-3.216, 12.293, -19.445], [-3.475, 4.797, -19.393], [1.35, 5.956, -19.405], [-6.779, 9.019, -18.185], [-7.623, 13.566, -18.156], [0.914, 3.559, -18.103], [-1.994, 10.21, -18.102], [-10.23, 10.404, -18.114], [0.173, 8.068, -18.063], [-0.358, 0.956, -18.054], [-5.559, 11.616, -18.087], [-4.58, 7.117, -17.961], [-1.287, 5.502, -17.953], [-3.18, 12.386, -16.682], [1.273, 5.882, -16.601], [-9.83, 12.908, -16.635], [-2.162, 7.86, -16.552], [-3.714, 4.768, -16.53], [-8.009, 10.769, -16.395], [-1.623, 2.886, -16.318], [-4.177, 9.786, -16.313], [-8.249, 15.574, -16.208], [-5.714, 14.051, -16.21], [-6.391, 8.969, -15.608], [0.66, 3.515, -15.496], [-3.993, 5.628, -14.232], [-2.007, 7.086, -14.222], [2.123, 7.21, -14.151], [-4.121, 11.204, -14.156], [-8.079, 16.909, -14.124], [0.095, 5.763, -14.082], [-5.961, 12.862, -14.09], [-10.184, 12.79, -14.052], [-6.091, 6.958, -14.02], [-8.02, 11.538, -14.042], [-1.971, 8.453, -12.146], [-4.035, 4.291, -12.143], [-1.995, 2.915, -12.096], [-4.003, 9.844, -12.096], [-8.033, 9.983, -12.091], [0.037, 4.323, -12.054], [-6.064, 8.484, -12.058], [-8.025, 15.6, -12.05], [1.998, 2.844, -12.023], [-5.997, 14.209, -12.045], [-4.015, 5.664, -10.086], [-2.009, 7.107, -10.078], [2.02, 7.144, -10.079], [-4.017, 11.3, -10.082], [-6.037, 7.072, -10.044], [4.002, 5.672, -10.047], [0.014, 5.713, -10.036], [-5.998, 12.772, -10.05], [-8.012, 11.354, -10.048], [-10.035, 12.759, -10.031], [-2.009, 8.507, -8.046], [-4.014, 4.266, -8.049], [-2.0, 2.846, -8.037], [-6.023, 8.498, -8.035], [0.006, 4.272, -8.036], [-6.013, 14.185, -8.035], [2.005, 2.836, -8.03], [-8.027, 15.61, -8.033], [-4.018, 9.928, -8.037], [-8.02, 9.935, -8.034], [-6.02, 12.77, -6.02], [-2.007, 7.095, -6.02], [-6.02, 7.095, -6.02], [-10.033, 12.77, -6.02], [2.007, 7.095, -6.02], [-8.027, 11.351, -6.02], [-4.013, 5.676, -6.02], [-4.013, 11.351, -6.02], [0.0, 0.0, -6.02], [0.0, 5.676, -6.02], [-8.027, 9.932, -4.013], [-4.013, 4.257, -4.013], [-4.013, 9.932, -4.013], [-8.027, 15.608, -4.013], [0.0, 4.257, -4.013], [-6.02, 14.189, -4.013], [-2.007, 8.514, -4.013], [-6.02, 8.514, -4.013], [-10.033, 14.189, -4.013], [-2.007, 2.838, -4.013], [-6.02, 12.77, -2.007], [-2.007, 7.095, -2.007], [-6.02, 7.095, -2.007], [-10.033, 12.77, -2.007], [2.007, 7.095, -2.007], [-8.027, 11.351, -2.007], [-4.013, 5.676, -2.007], [-4.013, 11.351, -2.007], [-12.04, 11.351, -2.007], [0.0, 5.676, -2.007], [-8.027, 9.932, 0.0], [-4.013, 4.257, 0.0], [-4.013, 9.932, 0.0], [-8.027, 15.608, 0.0], [0.0, 4.257, 0.0], [-6.02, 14.189, 0.0], [-2.007, 8.514, 0.0], [-6.02, 8.514, 0.0], [-10.033, 14.189, 0.0], [-2.007, 2.838, 0.0], [-6.02, 12.77, 2.007], [-2.007, 7.095, 2.007], [-6.02, 7.095, 2.007], [-10.033, 12.77, 2.007], [2.007, 7.095, 2.007], [-8.027, 11.351, 2.007], [-4.013, 5.676, 2.007], [-4.013, 11.351, 2.007], [0.0, 0.0, 2.007], [0.0, 5.676, 2.007], [-8.027, 9.932, 4.013], [-4.013, 4.257, 4.013], [-4.013, 9.932, 4.013], [-8.027, 15.608, 4.013], [0.0, 4.257, 4.013], [-6.02, 14.189, 4.013], [-2.007, 8.514, 4.013], [-6.02, 8.514, 4.013], [-10.033, 14.189, 4.013], [-2.007, 2.838, 4.013], [-6.02, 12.77, 6.02], [-2.007, 7.095, 6.02], [-6.02, 7.095, 6.02], [-10.033, 12.77, 6.02], [2.007, 7.095, 6.02], [-8.027, 11.351, 6.02], [-4.013, 5.676, 6.02], [-4.013, 11.351, 6.02], [0.0, 0.0, 6.02], [0.0, 5.676, 6.02], [-4.014, 9.92, 8.016], [-8.026, 9.939, 8.022], [-6.023, 8.503, 8.023], [-6.025, 14.201, 8.027], [-4.006, 4.252, 8.039], [1.996, 2.839, 8.039], [-8.038, 15.623, 8.045], [-0.005, 4.267, 8.05], [-2.0, 8.498, 8.041], [-2.005, 2.82, 8.063], [-6.022, 7.05, 10.004], [-8.034, 11.392, 10.002], [-4.031, 11.328, 10.022], [-6.015, 12.798, 10.044], [-3.997, 5.646, 10.071], [-1.991, 7.082, 10.061], [-10.053, 12.791, 10.066], [3.994, 5.677, 10.075], [0.01, 5.649, 10.1], [1.992, 7.114, 10.123], [-6.047, 8.497, 11.972], [-8.009, 9.962, 11.982], [-4.022, 9.881, 12.006], [-6.029, 14.238, 12.05], [-1.988, 8.497, 12.068], [-8.061, 15.624, 12.097], [0.026, 4.226, 12.129], [-4.027, 4.287, 12.137], [-10.014, 14.133, 12.137], [-2.03, 2.825, 12.189], [-6.201, 7.067, 13.962], [-7.924, 11.386, 14.001], [-4.088, 11.194, 14.06], [-5.922, 12.836, 14.086], [-4.082, 5.784, 14.124], [-2.043, 7.146, 14.12], [-10.003, 12.687, 14.156], [-7.994, 16.952, 14.168], [-0.293, 5.4, 14.291], [-1.718, 1.664, 14.394], [-7.529, 9.107, 15.403], [-0.876, 3.565, 15.933], [-4.265, 9.78, 16.076], [0.778, 6.553, 16.271], [-1.531, 8.392, 16.195], [-5.778, 14.137, 16.28], [-7.931, 15.913, 16.395], [-10.452, 13.468, 16.447], [-4.056, 5.173, 16.502], [-6.857, 11.428, 16.511], [-5.958, 7.283, 16.536], [-9.526, 11.053, 17.828], [-0.778, 1.216, 17.832], [-1.482, 5.704, 17.826], [-4.497, 12.179, 17.95], [-2.915, 3.165, 17.92], [1.728, 4.434, 17.923], [-8.079, 13.585, 17.935], [-3.626, 7.735, 17.977], [-2.353, 10.342, 18.028], [-7.329, 9.155, 18.036], [-10.612, 13.341, 19.27], [-1.17, 8.099, 19.284], [-7.695, 15.976, 19.263], [-0.41, 3.494, 19.267], [-5.833, 14.364, 19.297], [-6.822, 11.535, 19.302], [-4.06, 5.345, 19.314], [-5.966, 7.07, 19.323], [-4.931, 9.818, 19.321], [0.677, 6.554, 19.267], [-3.712, 7.68, 20.736], [-4.575, 12.205, 20.713], [-9.44, 11.067, 20.63], [1.826, 4.271, 20.698], [-2.939, 3.149, 20.706], [-1.544, 5.755, 20.648], [-2.345, 10.352, 20.742], [-7.24, 9.196, 20.741], [-8.07, 13.692, 20.712], [-0.791, 1.193, 20.663], [-6.155, 7.105, 22.206], [-6.995, 11.624, 22.202], [-7.785, 16.157, 22.198], [-0.538, 3.668, 22.194], [-1.32, 8.219, 22.193], [-3.974, 5.238, 22.199], [-4.81, 9.771, 22.19], [-5.643, 14.3, 22.199], [-10.445, 13.142, 22.208], [0.818, 6.361, 22.202], [-2.531, 10.377, 23.565], [-7.367, 9.232, 23.582], [-8.16, 13.779, 23.587], [-0.916, 1.288, 23.583], [-1.705, 5.833, 23.564], [-3.608, 7.628, 23.573], [-4.436, 12.165, 23.572], [-9.263, 11.001, 23.574], [1.987, 4.186, 23.572], [-2.81, 3.072, 23.57], [-6.178, 7.091, 24.949], [-6.995, 11.616, 24.958], [-7.771, 16.173, 24.96], [-0.528, 3.666, 24.954], [-1.333, 8.229, 24.942], [-4.0, 5.227, 24.941], [-4.828, 9.776, 24.941], [-5.632, 14.308, 24.963], [-10.431, 13.145, 24.968], [0.828, 6.355, 24.952], [-4.591, 12.214, 26.459], [-9.398, 11.083, 26.529], [1.878, 4.272, 26.432], [-2.941, 3.122, 26.405], [-3.77, 7.672, 26.398], [-2.399, 10.324, 26.422], [-7.234, 9.173, 26.455], [-8.02, 13.7, 26.462], [-0.769, 1.218, 26.53], [-1.577, 5.773, 26.429]]}, "structure_relaxed_in_r2scan": {"lattice_angstrom": [[4.013, 5.676, 0.0], [-12.04, 11.351, 0.0], [3.873, -5.82, 47.136]], "species": ["V", "V", "V", "V", "V", "V", "V", "V", "V", "V", "Au", "Au", "Au", "Au", "Au", "Au", "Au", "Au", "Au", "Au", "Au", "Au", "Au", "Au", "Au", "Au", "Au", "Au", "Au", "Au", "Ge", "Ge", "Ge", "Ge", "Ge", "Ge", "Ge", "Ge", "Ge", "Ge", "Ge", "Ge", "Ge", "Ge", "Ge", "Ge", "Ge", "Ge", "Ge", "Ge", "Ge", "Ge", "Ge", "Ge", "Ge", "Ge", "Ge", "Ge", "Ge", "Ge", "Ge", "Ge", "Ge", "Ge", "Ge", "Ge", "Ge", "Ge", "Ge", "Ge", "Ge", "Ge", "Ge", "Ge", "Ge", "Ge", "Ge", "Ge", "Ge", "Ge", "Ge", "Ge", "Ge", "Ge", "Ge", "Ge", "Ge", "Ge", "Ge", "Ge", "Ge", "Ge", "Ge", "Ge", "Ge", "Ge", "Ge", "Ge", "Ge", "Ge", "Ge", "Ge", "Ge", "Ge", "Ge", "Ge", "Ge", "Ge", "Ge", "Ge", "Ge", "Ge", "Ge", "Ge", "Ge", "Ge", "Ge", "Ge", "Ge", "Ge", "Ge", "Ge", "Ge", "Ge", "Ge", "Ge", "Ge", "Ge", "Ge", "Ge", "Ge", "Ge", "Ge", "Ge", "Ge", "Ge", "Ge", "Ge", "Ge", "Ge", "Ge", "Ge", "Ge", "Ge", "Ge", "Ge", "Ge", "Ge", "Ge", "Ge", "Ge", "Ge", "Ge", "Ge", "Ge", "Ge", "Ge", "Ge", "Ge", "Ge", "Ge", "Ge", "Ge", "Ge", "Ge", "Ge", "Ge", "Ge", "Ge", "Ge", "Ge", "Ge", "Ge", "Ge", "Ge", "Ge", "Ge", "Ge", "Ge", "Ge", "Ge", "Ge", "Ge", "Au", "Au", "Au", "Au", "Au", "Au", "Au", "Au", "Au", "Au", "Au", "Au", "Au", "Au", "Au", "Au", "Au", "Au", "Au", "Au", "V", "V", "V", "V", "V", "V", "V", "V", "V", "V", "Au", "Au", "Au", "Au", "Au", "Au", "Au", "Au", "Au", "Au", "Au", "Au", "Au", "Au", "Au", "Au", "Au", "Au", "Au", "Au", "V", "V", "V", "V", "V", "V", "V", "V", "V", "V", "Au", "Au", "Au", "Au", "Au", "Au", "Au", "Au", "Au", "Au", "Au", "Au", "Au", "Au", "Au", "Au", "Au", "Au", "Au", "Au"], "cartesian_positions_angstrom": [[-8.822, 15.758, -19.378], [-5.087, 13.858, -19.385], [-4.244, 9.31, -19.368], [-1.618, 3.28, -19.336], [-7.996, 11.225, -19.401], [-9.919, 12.718, -19.396], [-2.353, 7.848, -19.348], [-3.192, 12.386, -19.371], [-3.514, 4.751, -19.334], [1.312, 5.883, -19.36], [-6.772, 9.042, -18.115], [-7.696, 13.568, -18.101], [0.924, 3.553, -18.064], [-2.055, 10.234, -18.066], [-10.22, 10.37, -18.107], [0.203, 8.049, -18.033], [-0.409, 0.999, -18.027], [-5.514, 11.594, -18.029], [-4.569, 7.048, -17.963], [-1.312, 5.556, -17.942], [-3.132, 12.412, -16.603], [1.206, 5.881, -16.537], [-9.935, 12.882, -16.575], [-2.191, 7.86, -16.543], [-3.718, 4.761, -16.512], [-7.991, 10.87, -16.421], [-1.6, 2.886, -16.288], [-4.195, 9.807, -16.245], [-8.292, 15.662, -16.259], [-5.677, 14.004, -16.25], [-6.435, 9.044, -15.532], [0.697, 3.478, -15.451], [-3.964, 5.609, -14.204], [-2.023, 7.113, -14.198], [2.142, 7.199, -14.115], [-4.11, 11.221, -14.092], [-8.088, 16.885, -14.116], [0.081, 5.801, -14.027], [-5.94, 12.868, -14.091], [-10.151, 12.694, -13.974], [-6.054, 6.941, -13.997], [-7.97, 11.509, -13.994], [-1.96, 8.452, -12.106], [-4.042, 4.293, -12.108], [-2.001, 2.929, -12.075], [-3.998, 9.825, -12.061], [-8.025, 9.968, -12.051], [0.04, 4.308, -12.028], [-6.058, 8.478, -12.025], [-8.026, 15.58, -12.038], [2.0, 2.834, -12.006], [-5.993, 14.21, -12.038], [-4.011, 5.665, -10.064], [-2.007, 7.099, -10.056], [2.023, 7.136, -10.074], [-4.02, 11.304, -10.068], [-6.032, 7.059, -10.025], [4.002, 5.667, -10.045], [0.013, 5.716, -10.024], [-5.998, 12.773, -10.046], [-8.014, 11.362, -10.034], [-10.037, 12.752, -10.021], [-2.006, 8.507, -8.036], [-4.013, 4.263, -8.038], [-2.002, 2.844, -8.037], [-6.026, 8.502, -8.03], [0.01, 4.268, -8.031], [-6.014, 14.185, -8.032], [2.006, 2.834, -8.024], [-8.026, 15.609, -8.031], [-4.014, 9.924, -8.032], [-8.022, 9.936, -8.028], [-6.02, 12.77, -6.02], [-2.007, 7.095, -6.02], [-6.02, 7.095, -6.02], [-10.033, 12.77, -6.02], [2.007, 7.095, -6.02], [-8.027, 11.351, -6.02], [-4.013, 5.676, -6.02], [-4.013, 11.351, -6.02], [0.0, 0.0, -6.02], [0.0, 5.676, -6.02], [-8.027, 9.932, -4.013], [-4.013, 4.257, -4.013], [-4.013, 9.932, -4.013], [-8.027, 15.608, -4.013], [0.0, 4.257, -4.013], [-6.02, 14.189, -4.013], [-2.007, 8.514, -4.013], [-6.02, 8.514, -4.013], [-10.033, 14.189, -4.013], [-2.007, 2.838, -4.013], [-6.02, 12.77, -2.007], [-2.007, 7.095, -2.007], [-6.02, 7.095, -2.007], [-10.033, 12.77, -2.007], [2.007, 7.095, -2.007], [-8.027, 11.351, -2.007], [-4.013, 5.676, -2.007], [-4.013, 11.351, -2.007], [-12.04, 11.351, -2.007], [0.0, 5.676, -2.007], [-8.027, 9.932, 0.0], [-4.013, 4.257, 0.0], [-4.013, 9.932, 0.0], [-8.027, 15.608, 0.0], [0.0, 4.257, 0.0], [-6.02, 14.189, 0.0], [-2.007, 8.514, 0.0], [-6.02, 8.514, 0.0], [-10.033, 14.189, 0.0], [-2.007, 2.838, 0.0], [-6.02, 12.77, 2.007], [-2.007, 7.095, 2.007], [-6.02, 7.095, 2.007], [-10.033, 12.77, 2.007], [2.007, 7.095, 2.007], [-8.027, 11.351, 2.007], [-4.013, 5.676, 2.007], [-4.013, 11.351, 2.007], [0.0, 0.0, 2.007], [0.0, 5.676, 2.007], [-8.027, 9.932, 4.013], [-4.013, 4.257, 4.013], [-4.013, 9.932, 4.013], [-8.027, 15.608, 4.013], [0.0, 4.257, 4.013], [-6.02, 14.189, 4.013], [-2.007, 8.514, 4.013], [-6.02, 8.514, 4.013], [-10.033, 14.189, 4.013], [-2.007, 2.838, 4.013], [-6.02, 12.77, 6.02], [-2.007, 7.095, 6.02], [-6.02, 7.095, 6.02], [-10.033, 12.77, 6.02], [2.007, 7.095, 6.02], [-8.027, 11.351, 6.02], [-4.013, 5.676, 6.02], [-4.013, 11.351, 6.02], [0.0, 0.0, 6.02], [0.0, 5.676, 6.02], [-4.01, 9.921, 8.021], [-8.021, 9.94, 8.025], [-6.021, 8.504, 8.02], [-6.023, 14.2, 8.031], [-4.004, 4.258, 8.041], [2.002, 2.844, 8.033], [-8.033, 15.626, 8.045], [0.001, 4.271, 8.052], [-1.996, 8.499, 8.046], [-2.003, 2.827, 8.057], [-6.02, 7.053, 10.002], [-8.03, 11.404, 10.002], [-4.025, 11.327, 10.029], [-6.005, 12.798, 10.052], [-3.999, 5.659, 10.072], [-1.987, 7.086, 10.073], [-10.045, 12.794, 10.057], [4.003, 5.686, 10.07], [0.019, 5.661, 10.099], [2.003, 7.12, 10.11], [-6.045, 8.512, 11.953], [-8.006, 9.965, 11.971], [-4.009, 9.872, 12.009], [-6.029, 14.263, 12.041], [-1.971, 8.504, 12.089], [-8.057, 15.636, 12.093], [0.044, 4.235, 12.128], [-4.01, 4.288, 12.125], [-10.002, 14.142, 12.116], [-2.015, 2.833, 12.177], [-6.183, 7.03, 13.901], [-7.936, 11.422, 13.977], [-4.098, 11.201, 14.061], [-5.916, 12.84, 14.059], [-4.058, 5.798, 14.097], [-2.014, 7.119, 14.137], [-10.004, 12.717, 14.148], [-7.979, 16.987, 14.152], [-0.289, 5.349, 14.333], [-1.687, 1.717, 14.398], [-7.467, 9.08, 15.37], [-0.887, 3.548, 15.998], [-4.321, 9.898, 16.154], [0.844, 6.523, 16.267], [-1.5, 8.281, 16.283], [-5.734, 14.152, 16.264], [-7.946, 15.914, 16.385], [-10.398, 13.475, 16.462], [-4.062, 5.151, 16.47], [-6.912, 11.423, 16.489], [-6.064, 7.154, 16.517], [-9.535, 11.117, 17.84], [-0.744, 1.208, 17.85], [-1.47, 5.671, 17.839], [-4.544, 12.212, 17.954], [-2.949, 3.168, 17.937], [1.709, 4.437, 17.942], [-7.988, 13.57, 17.945], [-3.73, 7.753, 17.943], [-2.334, 10.277, 18.039], [-7.305, 9.115, 18.0], [-10.567, 13.378, 19.257], [-1.216, 8.042, 19.259], [-7.72, 15.95, 19.225], [-0.441, 3.479, 19.235], [-5.826, 14.513, 19.262], [-6.852, 11.414, 19.278], [-4.045, 5.386, 19.296], [-5.984, 6.93, 19.3], [-4.952, 9.918, 19.279], [0.69, 6.573, 19.238], [-3.742, 7.694, 20.692], [-4.61, 12.21, 20.697], [-9.429, 11.085, 20.634], [1.822, 4.267, 20.681], [-2.965, 3.137, 20.682], [-1.545, 5.756, 20.634], [-2.357, 10.331, 20.732], [-7.234, 9.155, 20.705], [-8.025, 13.699, 20.685], [-0.773, 1.208, 20.635], [-6.168, 7.095, 22.157], [-7.014, 11.618, 22.158], [-7.802, 16.174, 22.144], [-0.556, 3.675, 22.134], [-1.338, 8.217, 22.146], [-3.963, 5.231, 22.151], [-4.817, 9.758, 22.148], [-5.636, 14.299, 22.149], [-10.426, 13.144, 22.156], [0.833, 6.357, 22.142], [-2.526, 10.41, 23.512], [-7.352, 9.256, 23.524], [-8.139, 13.84, 23.523], [-0.9, 1.339, 23.511], [-1.69, 5.878, 23.512], [-3.626, 7.584, 23.511], [-4.459, 12.114, 23.517], [-9.281, 10.944, 23.512], [1.964, 4.136, 23.511], [-2.832, 3.035, 23.511], [-6.186, 7.088, 24.881], [-7.018, 11.615, 24.888], [-7.792, 16.182, 24.876], [-0.537, 3.672, 24.873], [-1.342, 8.223, 24.875], [-3.985, 5.227, 24.873], [-4.822, 9.764, 24.878], [-5.625, 14.302, 24.892], [-10.405, 13.14, 24.883], [0.844, 6.358, 24.873], [-4.613, 12.218, 26.35], [-9.418, 11.079, 26.406], [1.848, 4.277, 26.338], [-2.96, 3.143, 26.321], [-3.769, 7.681, 26.318], [-2.387, 10.31, 26.317], [-7.217, 9.154, 26.356], [-7.997, 13.705, 26.364], [-0.757, 1.221, 26.39], [-1.551, 5.758, 26.338]]}}, {"contact_face": "(311)", "contact_strains_percent": [4.6, -1.6], "area_angstrom2": 91.1, "formula": "Au47Ge103V21", "electron_barrier_eV": 0.71, "hole_barrier_eV": -0.06, "interface_energy_J_per_m2": 0.78, "rough_electron_barriers_at_the_semiconductors_upper_and_lower_faces_from_the_field_in_its_middle_eV": [0.78, 0.64], "k_mesh": [4, 2, 1], "largest_force_eV_per_angstrom": 0.091, "relaxation_settled": true, "thickest_mixed_layer_angstrom": 5.8, "contact_atoms": 68, "contact_atoms_over_3.6_angstrom_from_the_semiconductors": 28, "structure_from_the_learned_potential": {"lattice_angstrom": [[-4.013, 5.676, 0.0], [-12.04, -5.676, 0.0], [2.756, 4.709, 38.583]], "species": ["V", "Au", "Au", "V", "Au", "Au", "Au", "V", "Au", "V", "Au", "Au", "Au", "Au", "V", "Au", "Au", "Au", "Au", "Au", "Au", "Au", "Ge", "Ge", "Ge", "Ge", "Ge", "Ge", "Ge", "Ge", "Ge", "Ge", "Ge", "Ge", "Ge", "Ge", "Ge", "Ge", "Ge", "Ge", "Ge", "Ge", "Ge", "Ge", "Ge", "Ge", "Ge", "Ge", "Ge", "Ge", "Ge", "Ge", "Ge", "Ge", "Ge", "Ge", "Ge", "Ge", "Ge", "Ge", "Ge", "Ge", "Ge", "Ge", "Ge", "Ge", "Ge", "Ge", "Ge", "Ge", "Ge", "Ge", "Ge", "Ge", "Ge", "Ge", "Ge", "Ge", "Ge", "Ge", "Ge", "Ge", "Ge", "Ge", "Ge", "Ge", "Ge", "Ge", "Ge", "Ge", "Ge", "Ge", "Ge", "Ge", "Ge", "Ge", "Ge", "Ge", "Ge", "Ge", "Ge", "Ge", "Ge", "Ge", "Ge", "Ge", "Ge", "Ge", "Ge", "Ge", "Ge", "Ge", "Ge", "Ge", "Ge", "Ge", "Ge", "Au", "Ge", "Au", "Au", "Ge", "Au", "V", "Au", "Au", "Ge", "Ge", "Ge", "Au", "Ge", "V", "V", "V", "Au", "Au", "Au", "Au", "Ge", "Au", "Au", "Au", "V", "V", "Ge", "V", "V", "Au", "Au", "V", "V", "Au", "Au", "Au", "Au", "V", "V", "Au", "Au", "Au", "Au", "V", "V", "Au", "Au", "Au", "Au", "V", "V", "Au", "Au"], "cartesian_positions_angstrom": [[-8.258, -2.37, -16.833], [-13.303, -2.531, -16.831], [-7.198, 0.25, -16.428], [-1.696, 0.358, -16.568], [-12.795, 0.469, -16.618], [-4.405, 1.207, -16.268], [-6.556, 3.263, -16.228], [-11.663, -4.626, -16.394], [-10.728, -1.537, -16.224], [-5.086, -1.628, -16.063], [-3.876, 4.004, -16.255], [-9.925, 1.346, -16.158], [-9.754, -3.595, -14.548], [-2.353, 2.145, -14.445], [-8.476, 2.758, -14.318], [-7.12, -2.332, -14.475], [-3.501, -0.411, -14.236], [-14.031, -0.709, -14.328], [-6.093, 1.302, -14.038], [-11.454, 0.193, -13.983], [-0.606, 0.063, -14.032], [-8.687, 0.027, -13.974], [-10.023, 2.806, -12.13], [-4.057, 4.311, -12.076], [-10.081, -2.859, -12.164], [-5.965, 2.731, -12.056], [-2.025, 2.914, -12.115], [-3.924, -1.468, -12.015], [-12.03, -1.341, -12.123], [-8.098, -1.409, -11.994], [-10.055, -4.251, -10.108], [-1.983, 1.452, -10.096], [-5.997, 1.396, -10.016], [-3.98, 0.004, -10.048], [-4.022, 5.675, -10.039], [-10.044, 1.418, -10.077], [-12.06, 0.004, -10.063], [-8.019, 0.017, -10.007], [-10.046, -2.856, -8.06], [-2.01, 2.831, -8.045], [-5.999, 2.828, -8.023], [-10.034, 2.835, -8.052], [-3.996, -1.428, -8.038], [-4.008, 4.268, -8.026], [-12.044, -1.408, -8.043], [-8.04, -1.425, -8.023], [-2.007, 1.419, -6.02], [-10.033, -4.257, -6.02], [-10.033, 1.419, -6.02], [-6.02, 1.419, -6.02], [-12.04, 0.0, -6.02], [-8.027, 0.0, -6.02], [-4.013, 0.0, -6.02], [0.0, 0.0, -6.02], [-12.04, -1.419, -4.013], [-8.027, -1.419, -4.013], [-4.013, -1.419, -4.013], [-4.013, 4.257, -4.013], [-6.02, -2.838, -4.013], [-6.02, 2.838, -4.013], [-2.007, 2.838, -4.013], [-10.033, -2.838, -4.013], [-10.033, 1.419, -2.007], [-6.02, 1.419, -2.007], [-2.007, 1.419, -2.007], [-10.033, -4.257, -2.007], [-4.013, 0.0, -2.007], [0.0, 0.0, -2.007], [-12.04, 0.0, -2.007], [-8.027, 0.0, -2.007], [-4.013, -1.419, 0.0], [-4.013, 4.257, 0.0], [-12.04, -1.419, 0.0], [-8.027, -1.419, 0.0], [-2.007, 2.838, 0.0], [-10.033, -2.838, 0.0], [-6.02, -2.838, 0.0], [-6.02, 2.838, 0.0], [-2.007, 1.419, 2.007], [-10.033, -4.257, 2.007], [-10.033, 1.419, 2.007], [-6.02, 1.419, 2.007], [-12.04, 0.0, 2.007], [-8.027, 0.0, 2.007], [-4.013, 0.0, 2.007], [0.0, 0.0, 2.007], [-12.04, -1.419, 4.013], [-8.027, -1.419, 4.013], [-4.013, -1.419, 4.013], [-4.013, 4.257, 4.013], [-6.02, -2.838, 4.013], [-6.02, 2.838, 4.013], [-2.007, 2.838, 4.013], [-10.033, -2.838, 4.013], [-10.033, 1.419, 6.02], [-6.02, 1.419, 6.02], [-2.007, 1.419, 6.02], [-10.033, -4.257, 6.02], [-4.013, 0.0, 6.02], [0.0, 0.0, 6.02], [-12.04, 0.0, 6.02], [-8.027, 0.0, 6.02], [-4.071, -1.408, 8.007], [-6.071, 2.861, 8.023], [-4.0, 4.22, 8.004], [-9.98, -2.8, 8.002], [-12.013, -1.418, 8.053], [-6.064, -2.835, 8.016], [-14.011, -2.856, 8.048], [-8.012, -1.325, 8.148], [-4.114, 0.115, 9.919], [-15.94, 0.058, 9.924], [-9.929, -4.176, 10.034], [-6.152, 1.544, 10.101], [-1.985, 1.372, 10.052], [-12.013, -0.033, 10.103], [-10.04, 1.488, 10.091], [-8.08, -0.118, 10.341], [-4.425, -1.26, 11.907], [-6.853, -2.3, 11.8], [-6.105, 3.227, 11.939], [-3.777, 4.308, 11.894], [-9.617, -2.841, 12.124], [-8.498, 1.856, 12.23], [-2.073, 2.492, 12.281], [-12.165, -0.958, 12.432], [-10.877, 1.128, 13.097], [-8.399, -0.678, 13.078], [-11.746, -3.683, 13.203], [-6.146, 0.85, 13.499], [-3.568, 0.511, 13.523], [-4.271, 3.002, 14.037], [-1.146, -0.162, 13.78], [-8.677, 1.349, 14.541], [-14.544, -0.418, 14.311], [-6.94, 3.437, 14.703], [-9.79, -3.227, 15.009], [-12.147, -1.703, 15.133], [-2.277, 2.771, 15.721], [-11.327, 1.5, 15.489], [-7.175, -0.82, 15.582], [-4.829, 0.957, 16.022], [-2.21, 0.263, 15.792], [-4.621, 3.878, 16.07], [-5.201, -2.356, 16.22], [-9.791, -0.664, 15.768], [-12.166, -4.46, 15.792], [-14.558, -1.177, 17.686], [-8.298, 1.09, 17.416], [-9.177, -1.513, 17.475], [-2.974, 1.705, 17.962], [-9.979, -4.114, 17.596], [-3.491, -1.141, 17.744], [-11.763, -0.447, 17.653], [-5.7, 2.438, 18.124], [-12.64, -3.092, 17.874], [-6.112, -0.646, 18.087], [-11.132, 2.42, 18.085], [-4.971, 5.558, 18.239], [-10.593, -2.434, 19.8], [-4.42, 0.458, 19.918], [-9.13, 3.461, 19.733], [-14.948, 0.59, 19.982], [-9.993, 0.366, 19.66], [-3.795, 3.368, 20.006], [-7.814, -1.456, 20.058], [-1.588, 1.512, 20.336], [-12.713, 1.318, 20.047], [-6.453, 4.082, 20.332], [-7.362, 1.404, 20.104], [-13.083, -1.36, 20.119]]}, "structure_relaxed_in_r2scan": {"lattice_angstrom": [[-4.013, 5.676, 0.0], [-12.04, -5.676, 0.0], [2.841, 4.656, 38.449]], "species": ["V", "Au", "Au", "V", "Au", "Au", "Au", "V", "Au", "V", "Au", "Au", "Au", "Au", "V", "Au", "Au", "Au", "Au", "Au", "Au", "Au", "Ge", "Ge", "Ge", "Ge", "Ge", "Ge", "Ge", "Ge", "Ge", "Ge", "Ge", "Ge", "Ge", "Ge", "Ge", "Ge", "Ge", "Ge", "Ge", "Ge", "Ge", "Ge", "Ge", "Ge", "Ge", "Ge", "Ge", "Ge", "Ge", "Ge", "Ge", "Ge", "Ge", "Ge", "Ge", "Ge", "Ge", "Ge", "Ge", "Ge", "Ge", "Ge", "Ge", "Ge", "Ge", "Ge", "Ge", "Ge", "Ge", "Ge", "Ge", "Ge", "Ge", "Ge", "Ge", "Ge", "Ge", "Ge", "Ge", "Ge", "Ge", "Ge", "Ge", "Ge", "Ge", "Ge", "Ge", "Ge", "Ge", "Ge", "Ge", "Ge", "Ge", "Ge", "Ge", "Ge", "Ge", "Ge", "Ge", "Ge", "Ge", "Ge", "Ge", "Ge", "Ge", "Ge", "Ge", "Ge", "Ge", "Ge", "Ge", "Ge", "Ge", "Ge", "Ge", "Au", "Ge", "Au", "Au", "Ge", "Au", "V", "Au", "Au", "Ge", "Ge", "Ge", "Au", "Ge", "V", "V", "V", "Au", "Au", "Au", "Au", "Ge", "Au", "Au", "Au", "V", "V", "Ge", "V", "V", "Au", "Au", "V", "V", "Au", "Au", "Au", "Au", "V", "V", "Au", "Au", "Au", "Au", "V", "V", "Au", "Au", "Au", "Au", "V", "V", "Au", "Au"], "cartesian_positions_angstrom": [[-8.305, -2.336, -16.793], [-13.364, -2.482, -16.801], [-7.11, 0.267, -16.328], [-1.759, 0.345, -16.503], [-12.925, 0.502, -16.651], [-4.303, 1.258, -16.23], [-6.525, 3.261, -16.136], [-11.714, -4.474, -16.369], [-10.807, -1.437, -16.248], [-4.978, -1.488, -15.985], [-3.86, 4.065, -16.304], [-9.813, 1.394, -16.047], [-9.681, -3.547, -14.558], [-2.118, 2.126, -14.355], [-8.397, 2.828, -14.177], [-7.038, -2.217, -14.484], [-3.433, -0.302, -14.153], [-13.888, -0.725, -14.303], [-5.992, 1.332, -13.995], [-11.367, 0.292, -13.92], [-0.481, -0.078, -14.093], [-8.617, 0.069, -13.853], [-10.029, 2.738, -12.139], [-4.047, 4.301, -12.018], [-10.112, -2.844, -12.18], [-5.944, 2.722, -11.992], [-2.016, 2.942, -12.024], [-3.884, -1.486, -11.986], [-12.033, -1.292, -12.089], [-8.073, -1.476, -11.944], [-10.072, -4.22, -10.103], [-1.991, 1.428, -10.061], [-6.006, 1.377, -9.979], [-3.997, -0.017, -10.02], [-4.019, 5.681, -10.001], [-10.031, 1.411, -10.036], [-12.076, 0.047, -10.034], [-8.019, 0.004, -9.988], [-10.053, -2.847, -8.054], [-2.009, 2.834, -8.038], [-6.001, 2.825, -8.009], [-10.028, 2.842, -8.037], [-3.993, -1.435, -8.017], [-4.01, 4.259, -8.014], [-12.05, -1.403, -8.04], [-8.041, -1.436, -8.01], [-2.007, 1.419, -6.02], [-10.033, -4.257, -6.02], [-10.033, 1.419, -6.02], [-6.02, 1.419, -6.02], [-12.04, 0.0, -6.02], [-8.027, 0.0, -6.02], [-4.013, 0.0, -6.02], [0.0, 0.0, -6.02], [-12.04, -1.419, -4.013], [-8.027, -1.419, -4.013], [-4.013, -1.419, -4.013], [-4.013, 4.257, -4.013], [-6.02, -2.838, -4.013], [-6.02, 2.838, -4.013], [-2.007, 2.838, -4.013], [-10.033, -2.838, -4.013], [-10.033, 1.419, -2.007], [-6.02, 1.419, -2.007], [-2.007, 1.419, -2.007], [-10.033, -4.257, -2.007], [-4.013, 0.0, -2.007], [0.0, 0.0, -2.007], [-12.04, 0.0, -2.007], [-8.027, 0.0, -2.007], [-4.013, -1.419, 0.0], [-4.013, 4.257, 0.0], [-12.04, -1.419, 0.0], [-8.027, -1.419, 0.0], [-2.007, 2.838, 0.0], [-10.033, -2.838, 0.0], [-6.02, -2.838, 0.0], [-6.02, 2.838, 0.0], [-2.007, 1.419, 2.007], [-10.033, -4.257, 2.007], [-10.033, 1.419, 2.007], [-6.02, 1.419, 2.007], [-12.04, 0.0, 2.007], [-8.027, 0.0, 2.007], [-4.013, 0.0, 2.007], [0.0, 0.0, 2.007], [-12.04, -1.419, 4.013], [-8.027, -1.419, 4.013], [-4.013, -1.419, 4.013], [-4.013, 4.257, 4.013], [-6.02, -2.838, 4.013], [-6.02, 2.838, 4.013], [-2.007, 2.838, 4.013], [-10.033, -2.838, 4.013], [-10.033, 1.419, 6.02], [-6.02, 1.419, 6.02], [-2.007, 1.419, 6.02], [-10.033, -4.257, 6.02], [-4.013, 0.0, 6.02], [0.0, 0.0, 6.02], [-12.04, 0.0, 6.02], [-8.027, 0.0, 6.02], [-4.066, -1.416, 7.984], [-6.068, 2.866, 8.009], [-3.999, 4.234, 7.998], [-9.979, -2.803, 8.012], [-12.019, -1.423, 8.049], [-6.063, -2.84, 8.018], [-14.02, -2.842, 8.028], [-8.008, -1.332, 8.112], [-4.113, 0.088, 9.912], [-15.938, 0.095, 9.911], [-9.92, -4.156, 10.071], [-6.146, 1.512, 10.048], [-2.003, 1.379, 10.006], [-12.025, -0.051, 10.106], [-10.049, 1.448, 10.071], [-8.069, -0.144, 10.309], [-4.397, -1.262, 11.926], [-6.779, -2.327, 11.81], [-6.098, 3.225, 11.866], [-3.758, 4.286, 11.828], [-9.579, -2.829, 12.175], [-8.46, 1.821, 12.201], [-2.017, 2.521, 12.236], [-12.156, -1.046, 12.42], [-10.855, 1.036, 13.024], [-8.337, -0.706, 13.054], [-11.741, -3.734, 13.177], [-6.085, 0.753, 13.427], [-3.47, 0.566, 13.488], [-4.31, 2.992, 13.89], [-1.096, -0.227, 13.753], [-8.683, 1.329, 14.434], [-14.506, -0.574, 14.36], [-6.868, 3.247, 14.63], [-9.808, -3.416, 14.948], [-12.183, -1.925, 15.162], [-2.365, 2.489, 15.591], [-11.282, 1.469, 15.4], [-7.165, -0.776, 15.68], [-4.828, 0.943, 15.987], [-2.272, -0.072, 15.793], [-4.564, 3.786, 16.05], [-5.056, -2.181, 16.08], [-9.792, -0.802, 15.559], [-12.285, -4.696, 15.783], [-14.496, -1.283, 17.572], [-8.539, 1.086, 17.368], [-9.305, -1.556, 17.339], [-2.788, 1.56, 17.943], [-9.994, -4.186, 17.534], [-3.444, -1.327, 17.92], [-11.764, -0.407, 17.528], [-5.482, 2.39, 18.195], [-12.536, -3.114, 17.809], [-6.086, -0.485, 18.12], [-11.167, 2.543, 17.894], [-4.883, 5.457, 18.234], [-10.583, -2.501, 19.733], [-4.281, 0.404, 19.956], [-9.329, 3.475, 19.596], [-14.886, 0.512, 19.963], [-10.093, 0.37, 19.613], [-3.593, 3.289, 20.032], [-7.904, -1.364, 19.89], [-1.427, 1.486, 20.295], [-12.667, 1.362, 19.901], [-6.201, 4.086, 20.403], [-7.394, 1.504, 19.966], [-12.985, -1.331, 20.001]]}}, {"contact_face": "(311)", "contact_strains_percent": [4.4, -1.4], "area_angstrom2": 91.1, "formula": "Au47Ge112V22", "electron_barrier_eV": 0.68, "hole_barrier_eV": -0.03, "interface_energy_J_per_m2": 0.78, "k_mesh": [4, 2, 1], "largest_force_eV_per_angstrom": 0.102, "relaxation_settled": true, "thickest_mixed_layer_angstrom": 4.4, "contact_atoms": 69, "contact_atoms_over_3.6_angstrom_from_the_semiconductors": 35, "structure_from_the_learned_potential": {"lattice_angstrom": [[4.013, 5.676, 0.0], [-12.04, 5.676, 0.0], [2.163, 0.607, 41.088]], "species": ["V", "V", "Au", "Au", "Au", "Au", "Au", "Au", "Au", "Au", "V", "V", "V", "V", "Au", "Au", "Au", "Au", "Au", "Au", "Au", "Au", "Ge", "Ge", "Ge", "Ge", "Ge", "Ge", "Ge", "Ge", "Ge", "Ge", "Ge", "Ge", "Ge", "Ge", "Ge", "Ge", "Ge", "Ge", "Ge", "Ge", "Ge", "Ge", "Ge", "Ge", "Ge", "Ge", "Ge", "Ge", "Ge", "Ge", "Ge", "Ge", "Ge", "Ge", "Ge", "Ge", "Ge", "Ge", "Ge", "Ge", "Ge", "Ge", "Ge", "Ge", "Ge", "Ge", "Ge", "Ge", "Ge", "Ge", "Ge", "Ge", "Ge", "Ge", "Ge", "Ge", "Ge", "Ge", "Ge", "Ge", "Ge", "Ge", "Ge", "Ge", "Ge", "Ge", "Ge", "Ge", "Ge", "Ge", "Ge", "Ge", "Ge", "Ge", "Ge", "Ge", "Ge", "Ge", "Ge", "Ge", "Ge", "Ge", "Ge", "Ge", "Ge", "Ge", "Ge", "Ge", "Ge", "Ge", "Ge", "Ge", "Ge", "Ge", "Ge", "Ge", "Ge", "Ge", "Ge", "Ge", "Ge", "Ge", "Ge", "Ge", "Au", "Ge", "Ge", "Ge", "Ge", "Au", "Ge", "Ge", "Au", "Au", "Au", "Au", "V", "V", "V", "V", "Au", "V", "Ge", "Au", "Au", "Au", "Au", "Au", "Au", "Au", "Ge", "Au", "V", "V", "V", "V", "V", "Au", "Au", "Au", "Au", "Au", "Au", "Au", "Au", "V", "V", "V", "V", "Au", "Au", "Au", "Au", "Au", "Au", "Au", "Au", "V", "V"], "cartesian_positions_angstrom": [[-7.775, 9.189, -16.759], [-1.767, 6.332, -16.642], [-7.296, 6.424, -16.54], [-6.724, 3.496, -16.484], [-0.614, 0.708, -16.489], [-1.334, 3.61, -16.341], [0.717, 7.188, -16.238], [1.523, 4.154, -16.298], [-5.337, 9.891, -16.129], [-4.448, 6.906, -16.254], [-10.067, 7.051, -16.12], [-4.177, 4.185, -16.113], [0.656, 2.316, -14.58], [-5.477, 4.968, -14.54], [-1.261, 7.908, -14.409], [-8.789, 8.623, -14.383], [-0.115, 5.258, -14.302], [-7.214, 11.013, -14.232], [-6.106, 7.67, -14.222], [-2.931, 5.626, -14.202], [-8.245, 5.692, -14.03], [-1.724, 1.298, -13.917], [-3.996, 4.352, -12.219], [-2.035, 8.548, -12.142], [1.928, 2.756, -12.132], [-0.027, 4.249, -12.072], [-8.033, 9.94, -12.054], [-8.041, 4.292, -12.049], [-2.035, 2.815, -12.028], [-6.012, 8.539, -11.939], [-1.983, 7.131, -10.105], [-3.976, 5.672, -10.105], [-10.026, 7.067, -10.079], [0.001, 5.68, -10.073], [3.981, 5.694, -10.048], [-8.009, 5.661, -10.02], [-5.995, 7.058, -10.01], [-2.03, 1.436, -10.012], [2.0, 2.826, -8.059], [-1.991, 8.512, -8.051], [-4.003, 4.284, -8.056], [-0.006, 4.269, -8.047], [-8.031, 9.936, -8.044], [-6.018, 8.504, -8.027], [-2.014, 2.845, -8.013], [-8.022, 4.25, -8.017], [-6.02, 7.095, -6.02], [-2.007, 7.095, -6.02], [-10.033, 7.095, -6.02], [-2.007, 1.419, -6.02], [-8.027, 5.676, -6.02], [-4.013, 5.676, -6.02], [0.0, 0.0, -6.02], [0.0, 5.676, -6.02], [-8.027, 4.257, -4.013], [-4.013, 4.257, -4.013], [-8.027, 9.932, -4.013], [0.0, 4.257, -4.013], [-6.02, 8.514, -4.013], [-6.02, 2.838, -4.013], [2.007, 2.838, -4.013], [-2.007, 2.838, -4.013], [-6.02, 7.095, -2.007], [-2.007, 7.095, -2.007], [-10.033, 7.095, -2.007], [-2.007, 1.419, -2.007], [-8.027, 5.676, -2.007], [-4.013, 5.676, -2.007], [0.0, 0.0, -2.007], [0.0, 5.676, -2.007], [-8.027, 4.257, 0.0], [-4.013, 4.257, 0.0], [-8.027, 9.932, 0.0], [0.0, 4.257, 0.0], [-6.02, 8.514, 0.0], [-6.02, 2.838, 0.0], [2.007, 2.838, 0.0], [-2.007, 2.838, 0.0], [-6.02, 7.095, 2.007], [-2.007, 7.095, 2.007], [-10.033, 7.095, 2.007], [-2.007, 1.419, 2.007], [-8.027, 5.676, 2.007], [-4.013, 5.676, 2.007], [0.0, 0.0, 2.007], [0.0, 5.676, 2.007], [-8.027, 4.257, 4.013], [-4.013, 4.257, 4.013], [-8.027, 9.932, 4.013], [0.0, 4.257, 4.013], [-6.02, 8.514, 4.013], [-6.02, 2.838, 4.013], [2.007, 2.838, 4.013], [-2.007, 2.838, 4.013], [-6.02, 7.095, 6.02], [-2.007, 7.095, 6.02], [-10.033, 7.095, 6.02], [-2.007, 1.419, 6.02], [-8.027, 5.676, 6.02], [-4.013, 5.676, 6.02], [0.0, 0.0, 6.02], [0.0, 5.676, 6.02], [-8.023, 9.919, 8.016], [-5.996, 8.514, 8.023], [-0.014, 4.265, 8.015], [-2.018, 2.841, 8.029], [1.993, 2.846, 8.009], [-8.011, 4.273, 8.042], [-4.025, 4.269, 8.087], [-2.014, 8.491, 8.074], [4.009, 5.693, 9.992], [-2.025, 1.402, 10.017], [-8.027, 5.74, 10.027], [-5.984, 7.098, 10.032], [-10.055, 7.131, 10.024], [-0.013, 5.657, 10.028], [-2.032, 7.062, 10.11], [-4.021, 5.61, 10.196], [-5.988, 8.62, 11.95], [-8.111, 9.877, 11.935], [-1.95, 2.84, 11.997], [-7.961, 4.336, 12.036], [0.01, 4.32, 12.075], [-10.106, 8.448, 12.081], [-2.014, 8.448, 12.173], [-3.984, 4.192, 12.29], [-0.169, 6.046, 13.8], [-5.834, 7.408, 14.04], [-8.169, 11.08, 14.057], [-1.944, 1.72, 14.208], [-8.085, 5.485, 14.243], [-10.208, 7.142, 14.156], [-2.719, 7.801, 14.501], [-3.779, 4.548, 14.832], [-5.489, 9.326, 15.708], [-0.841, 3.5, 15.982], [-6.177, 4.289, 15.728], [-8.595, 9.234, 15.816], [-3.622, 2.212, 15.966], [-0.524, 0.797, 16.181], [-7.077, 6.878, 16.104], [-4.553, 6.699, 16.052], [-1.653, 6.183, 16.152], [1.113, 5.545, 16.04], [-10.042, 6.787, 16.588], [-8.314, 5.106, 17.836], [-2.208, 1.7, 18.055], [0.57, 2.668, 18.243], [2.608, 4.742, 18.179], [-2.911, 4.51, 18.042], [-6.178, 8.41, 18.22], [-5.59, 5.439, 18.242], [-3.31, 7.127, 18.236], [-4.946, 2.581, 18.383], [-8.795, 7.87, 18.464], [-0.3, 5.51, 18.424], [-10.875, 5.495, 18.561], [-7.98, 9.236, 20.252], [-2.003, 6.246, 20.189], [-7.322, 6.522, 20.257], [-1.367, 3.622, 20.209], [-0.636, 0.803, 20.341], [-6.713, 3.629, 20.284], [-9.391, 4.324, 20.472], [-3.421, 1.339, 20.553], [1.35, 4.188, 20.619], [-4.592, 7.114, 20.628], [-9.991, 7.119, 20.381], [-4.087, 4.342, 20.595], [0.029, 2.332, 22.441], [-5.863, 5.17, 22.377], [-11.228, 5.342, 22.381], [-5.274, 2.45, 22.341], [-0.508, 5.242, 22.528], [-6.531, 8.159, 22.436], [-9.315, 8.724, 22.676], [-3.234, 5.878, 22.689], [-2.558, 3.08, 22.664], [-8.471, 5.954, 22.714], [2.139, 6.058, 22.824], [-3.866, 8.903, 22.847]]}, "structure_relaxed_in_r2scan": {"lattice_angstrom": [[4.013, 5.676, 0.0], [-12.04, 5.676, 0.0], [2.166, 0.538, 40.948]], "species": ["V", "V", "Au", "Au", "Au", "Au", "Au", "Au", "Au", "Au", "V", "V", "V", "V", "Au", "Au", "Au", "Au", "Au", "Au", "Au", "Au", "Ge", "Ge", "Ge", "Ge", "Ge", "Ge", "Ge", "Ge", "Ge", "Ge", "Ge", "Ge", "Ge", "Ge", "Ge", "Ge", "Ge", "Ge", "Ge", "Ge", "Ge", "Ge", "Ge", "Ge", "Ge", "Ge", "Ge", "Ge", "Ge", "Ge", "Ge", "Ge", "Ge", "Ge", "Ge", "Ge", "Ge", "Ge", "Ge", "Ge", "Ge", "Ge", "Ge", "Ge", "Ge", "Ge", "Ge", "Ge", "Ge", "Ge", "Ge", "Ge", "Ge", "Ge", "Ge", "Ge", "Ge", "Ge", "Ge", "Ge", "Ge", "Ge", "Ge", "Ge", "Ge", "Ge", "Ge", "Ge", "Ge", "Ge", "Ge", "Ge", "Ge", "Ge", "Ge", "Ge", "Ge", "Ge", "Ge", "Ge", "Ge", "Ge", "Ge", "Ge", "Ge", "Ge", "Ge", "Ge", "Ge", "Ge", "Ge", "Ge", "Ge", "Ge", "Ge", "Ge", "Ge", "Ge", "Ge", "Ge", "Ge", "Ge", "Ge", "Ge", "Au", "Ge", "Ge", "Ge", "Ge", "Au", "Ge", "Ge", "Au", "Au", "Au", "Au", "V", "V", "V", "V", "Au", "V", "Ge", "Au", "Au", "Au", "Au", "Au", "Au", "Au", "Ge", "Au", "V", "V", "V", "V", "V", "Au", "Au", "Au", "Au", "Au", "Au", "Au", "Au", "V", "V", "V", "V", "Au", "Au", "Au", "Au", "Au", "Au", "Au", "Au", "V", "V"], "cartesian_positions_angstrom": [[-7.816, 9.317, -16.679], [-1.797, 6.402, -16.617], [-7.371, 6.474, -16.433], [-6.755, 3.532, -16.44], [-0.659, 0.77, -16.469], [-1.385, 3.639, -16.302], [0.686, 7.221, -16.201], [1.485, 4.148, -16.214], [-5.356, 9.892, -16.117], [-4.524, 6.929, -16.168], [-10.092, 6.982, -16.095], [-4.217, 4.154, -16.013], [0.598, 2.354, -14.479], [-5.564, 4.914, -14.391], [-1.347, 7.895, -14.373], [-8.812, 8.565, -14.367], [-0.246, 5.294, -14.295], [-7.378, 11.026, -14.24], [-6.172, 7.583, -14.094], [-3.026, 5.642, -14.19], [-8.411, 5.686, -13.983], [-1.774, 1.342, -13.901], [-3.953, 4.388, -12.154], [-2.006, 8.616, -12.102], [1.916, 2.75, -12.113], [-0.005, 4.276, -12.075], [-8.002, 9.88, -12.05], [-8.041, 4.295, -12.016], [-2.006, 2.844, -11.99], [-5.982, 8.5, -11.852], [-1.953, 7.145, -10.082], [-3.945, 5.69, -10.049], [-10.016, 7.068, -10.063], [0.023, 5.692, -10.053], [4.007, 5.684, -10.051], [-8.007, 5.664, -9.993], [-5.982, 7.028, -9.945], [-1.999, 1.426, -10.007], [2.003, 2.828, -8.054], [-1.982, 8.526, -8.038], [-3.98, 4.268, -8.035], [0.004, 4.267, -8.043], [-8.029, 9.932, -8.045], [-6.015, 8.515, -8.006], [-1.994, 2.837, -8.008], [-8.018, 4.248, -8.009], [-6.02, 7.095, -6.02], [-2.007, 7.095, -6.02], [-10.033, 7.095, -6.02], [-2.007, 1.419, -6.02], [-8.027, 5.676, -6.02], [-4.013, 5.676, -6.02], [0.0, 0.0, -6.02], [0.0, 5.676, -6.02], [-8.027, 4.257, -4.013], [-4.013, 4.257, -4.013], [-8.027, 9.932, -4.013], [0.0, 4.257, -4.013], [-6.02, 8.514, -4.013], [-6.02, 2.838, -4.013], [2.007, 2.838, -4.013], [-2.007, 2.838, -4.013], [-6.02, 7.095, -2.007], [-2.007, 7.095, -2.007], [-10.033, 7.095, -2.007], [-2.007, 1.419, -2.007], [-8.027, 5.676, -2.007], [-4.013, 5.676, -2.007], [0.0, 0.0, -2.007], [0.0, 5.676, -2.007], [-8.027, 4.257, 0.0], [-4.013, 4.257, 0.0], [-8.027, 9.932, 0.0], [0.0, 4.257, 0.0], [-6.02, 8.514, 0.0], [-6.02, 2.838, 0.0], [2.007, 2.838, 0.0], [-2.007, 2.838, 0.0], [-6.02, 7.095, 2.007], [-2.007, 7.095, 2.007], [-10.033, 7.095, 2.007], [-2.007, 1.419, 2.007], [-8.027, 5.676, 2.007], [-4.013, 5.676, 2.007], [0.0, 0.0, 2.007], [0.0, 5.676, 2.007], [-8.027, 4.257, 4.013], [-4.013, 4.257, 4.013], [-8.027, 9.932, 4.013], [0.0, 4.257, 4.013], [-6.02, 8.514, 4.013], [-6.02, 2.838, 4.013], [2.007, 2.838, 4.013], [-2.007, 2.838, 4.013], [-6.02, 7.095, 6.02], [-2.007, 7.095, 6.02], [-10.033, 7.095, 6.02], [-2.007, 1.419, 6.02], [-8.027, 5.676, 6.02], [-4.013, 5.676, 6.02], [0.0, 0.0, 6.02], [0.0, 5.676, 6.02], [-8.015, 9.93, 8.017], [-5.999, 8.516, 8.017], [-0.014, 4.264, 8.005], [-2.021, 2.843, 8.027], [1.999, 2.862, 7.998], [-8.014, 4.27, 8.031], [-4.032, 4.257, 8.078], [-2.025, 8.486, 8.068], [4.026, 5.723, 9.978], [-2.021, 1.405, 10.012], [-8.037, 5.759, 9.988], [-5.986, 7.09, 10.011], [-10.041, 7.158, 10.002], [-0.009, 5.662, 10.006], [-2.042, 7.04, 10.082], [-4.033, 5.592, 10.179], [-5.987, 8.631, 11.913], [-8.071, 9.947, 11.942], [-1.953, 2.83, 12.003], [-7.992, 4.368, 11.984], [0.018, 4.298, 12.022], [-10.057, 8.501, 12.044], [-2.074, 8.468, 12.109], [-4.009, 4.171, 12.296], [-0.034, 5.937, 13.818], [-5.878, 7.533, 14.076], [-8.06, 11.186, 14.061], [-1.898, 1.743, 14.218], [-8.118, 5.408, 14.245], [-10.078, 7.266, 14.145], [-2.943, 7.692, 14.341], [-3.895, 4.533, 14.825], [-5.465, 9.414, 15.741], [-0.952, 3.565, 16.048], [-6.292, 4.088, 15.741], [-8.451, 9.284, 15.815], [-3.523, 2.208, 16.04], [-0.498, 0.842, 16.199], [-6.999, 6.764, 16.058], [-4.547, 6.655, 16.082], [-1.67, 6.345, 16.059], [1.13, 5.573, 16.082], [-9.985, 6.633, 16.515], [-8.295, 5.089, 17.909], [-2.141, 1.752, 18.131], [0.604, 2.688, 18.163], [2.611, 4.73, 18.174], [-2.849, 4.601, 18.042], [-6.209, 8.349, 18.187], [-5.557, 5.309, 18.194], [-3.3, 7.225, 18.249], [-4.892, 2.557, 18.393], [-8.83, 7.884, 18.419], [-0.18, 5.471, 18.242], [-10.886, 5.504, 18.541], [-8.021, 9.192, 20.207], [-1.972, 6.279, 20.207], [-7.256, 6.512, 20.183], [-1.352, 3.655, 20.186], [-0.612, 0.825, 20.309], [-6.744, 3.596, 20.288], [-9.425, 4.256, 20.447], [-3.418, 1.294, 20.547], [1.369, 4.164, 20.587], [-4.551, 7.088, 20.602], [-9.931, 7.102, 20.312], [-4.127, 4.332, 20.553], [0.038, 2.408, 22.358], [-5.789, 5.22, 22.236], [-11.261, 5.345, 22.325], [-5.314, 2.458, 22.316], [-0.555, 5.239, 22.46], [-6.569, 8.142, 22.405], [-9.314, 8.683, 22.634], [-3.241, 5.858, 22.682], [-2.576, 3.068, 22.59], [-8.459, 5.886, 22.59], [2.08, 5.979, 22.781], [-3.993, 8.782, 22.838]]}}, {"contact_face": "(021)", "contact_strains_percent": [4.9, -1.5], "area_angstrom2": 91.1, "formula": "Au47Ge104V23", "electron_barrier_eV": 0.56, "hole_barrier_eV": 0.09, "interface_energy_J_per_m2": 0.86, "rough_electron_barriers_at_the_semiconductors_upper_and_lower_faces_from_the_field_in_its_middle_eV": [0.37, 0.76], "k_mesh": [4, 2, 1], "largest_force_eV_per_angstrom": 0.097, "relaxation_settled": true, "thickest_mixed_layer_angstrom": 3.3, "contact_atoms": 70, "contact_atoms_over_3.6_angstrom_from_the_semiconductors": 38, "structure_from_the_learned_potential": {"lattice_angstrom": [[4.013, 5.676, 0.0], [-12.04, 5.676, 0.0], [1.076, -0.816, 39.041]], "species": ["V", "V", "V", "Au", "V", "Au", "Au", "Au", "Au", "Au", "Au", "Au", "Ge", "V", "Au", "Au", "V", "V", "Ge", "Au", "Ge", "Au", "Ge", "Au", "Au", "Au", "Ge", "Ge", "Ge", "Ge", "Au", "Ge", "Ge", "Ge", "Ge", "Ge", "Ge", "Ge", "Ge", "Ge", "Ge", "Ge", "Ge", "Ge", "Ge", "Ge", "Ge", "Ge", "Ge", "Ge", "Ge", "Ge", "Ge", "Ge", "Ge", "Ge", "Ge", "Ge", "Ge", "Ge", "Ge", "Ge", "Ge", "Ge", "Ge", "Ge", "Ge", "Ge", "Ge", "Ge", "Ge", "Ge", "Ge", "Ge", "Ge", "Ge", "Ge", "Ge", "Ge", "Ge", "Ge", "Ge", "Ge", "Ge", "Ge", "Ge", "Ge", "Ge", "Ge", "Ge", "Ge", "Ge", "Ge", "Ge", "Ge", "Ge", "Ge", "Ge", "Ge", "Ge", "Ge", "Ge", "Ge", "Ge", "Ge", "Ge", "Ge", "Ge", "Ge", "Ge", "Ge", "Ge", "Ge", "Ge", "Ge", "Ge", "Ge", "Ge", "Ge", "Ge", "Ge", "Ge", "Ge", "Ge", "Ge", "Ge", "Ge", "Au", "Au", "Au", "V", "V", "V", "V", "Au", "Au", "Au", "Au", "Au", "Au", "Au", "Au", "V", "V", "Au", "V", "Au", "Au", "Au", "V", "Au", "Au", "Au", "Au", "V", "V", "V", "V", "Au", "Au", "Au", "Au", "Au", "Au", "Au", "Au", "V", "V", "V", "V", "Au", "Au", "Au", "Au"], "cartesian_positions_angstrom": [[-5.216, 3.717, -16.969], [-11.098, 6.552, -16.791], [-0.126, 3.501, -16.62], [-5.957, 6.431, -16.439], [-6.859, 9.107, -16.184], [-0.66, 6.3, -16.035], [-8.656, 5.112, -16.088], [-2.597, 2.61, -16.114], [-3.347, 5.385, -16.198], [-9.67, 8.511, -15.826], [2.625, 5.762, -15.84], [-3.137, 8.189, -15.688], [0.661, 4.683, -14.525], [-5.473, 8.664, -14.665], [-4.638, 3.238, -14.402], [-10.781, 5.43, -14.178], [-0.35, 2.315, -14.385], [-1.943, 4.281, -14.073], [-7.108, 6.018, -14.1], [-7.925, 8.416, -13.706], [-1.919, 6.754, -13.616], [-4.5, 6.224, -13.743], [-10.284, 7.67, -12.966], [2.55, 5.84, -13.021], [-8.201, 4.361, -12.467], [0.148, 4.21, -12.076], [-5.761, 8.077, -12.208], [-1.841, 2.618, -12.142], [-3.866, 4.317, -12.071], [-6.051, 2.99, -11.947], [-9.097, 9.292, -11.309], [-8.043, 5.547, -10.219], [-10.016, 7.038, -10.222], [3.946, 5.616, -10.18], [0.036, 5.644, -10.079], [-6.044, 6.993, -10.023], [-1.948, 7.108, -9.999], [-3.95, 5.68, -9.988], [-2.002, 1.447, -9.963], [-10.039, 8.452, -8.104], [-8.043, 4.276, -8.081], [-8.051, 9.952, -8.067], [0.04, 4.278, -8.033], [-6.039, 8.511, -8.058], [-6.031, 2.854, -8.008], [-4.003, 4.247, -8.0], [-1.975, 2.886, -7.991], [-6.02, 7.095, -6.02], [-2.007, 7.095, -6.02], [-10.033, 7.095, -6.02], [-2.007, 1.419, -6.02], [-8.027, 5.676, -6.02], [-4.013, 5.676, -6.02], [0.0, 0.0, -6.02], [0.0, 5.676, -6.02], [-8.027, 4.257, -4.013], [-4.013, 4.257, -4.013], [-8.027, 9.932, -4.013], [0.0, 4.257, -4.013], [-6.02, 8.514, -4.013], [-6.02, 2.838, -4.013], [2.007, 2.838, -4.013], [-2.007, 2.838, -4.013], [-6.02, 7.095, -2.007], [-2.007, 7.095, -2.007], [-10.033, 7.095, -2.007], [-2.007, 1.419, -2.007], [-8.027, 5.676, -2.007], [-4.013, 5.676, -2.007], [0.0, 0.0, -2.007], [0.0, 5.676, -2.007], [-8.027, 4.257, 0.0], [-4.013, 4.257, 0.0], [-8.027, 9.932, 0.0], [0.0, 4.257, 0.0], [-6.02, 8.514, 0.0], [-6.02, 2.838, 0.0], [2.007, 2.838, 0.0], [-2.007, 2.838, 0.0], [-6.02, 7.095, 2.007], [-2.007, 7.095, 2.007], [-10.033, 7.095, 2.007], [-2.007, 1.419, 2.007], [-8.027, 5.676, 2.007], [-4.013, 5.676, 2.007], [0.0, 0.0, 2.007], [0.0, 5.676, 2.007], [-8.027, 4.257, 4.013], [-4.013, 4.257, 4.013], [-8.027, 9.932, 4.013], [0.0, 4.257, 4.013], [-6.02, 8.514, 4.013], [-6.02, 2.838, 4.013], [2.007, 2.838, 4.013], [-2.007, 2.838, 4.013], [-6.02, 7.095, 6.02], [-2.007, 7.095, 6.02], [-10.033, 7.095, 6.02], [-2.007, 1.419, 6.02], [-8.027, 5.676, 6.02], [-4.013, 5.676, 6.02], [0.0, 0.0, 6.02], [0.0, 5.676, 6.02], [-8.05, 9.848, 7.964], [-4.042, 4.204, 7.979], [-1.979, 2.906, 7.983], [-5.983, 8.548, 8.005], [0.031, 4.289, 8.039], [-10.06, 8.469, 8.041], [-8.01, 4.323, 8.112], [-2.044, 8.48, 8.099], [3.935, 5.607, 9.901], [-1.978, 1.492, 9.952], [-4.007, 5.593, 9.966], [-5.964, 7.12, 9.988], [0.045, 5.756, 10.013], [-10.144, 7.067, 10.076], [-2.042, 7.042, 10.158], [-8.02, 5.766, 10.181], [-5.399, 8.233, 12.102], [-4.359, 4.369, 12.064], [1.004, 2.453, 12.115], [0.752, 4.869, 12.199], [3.452, 4.876, 12.224], [-1.499, 2.031, 12.352], [-7.528, 4.868, 12.427], [-2.324, 7.567, 12.588], [-6.949, 9.394, 13.765], [-6.283, 6.642, 13.909], [-0.689, 6.048, 13.919], [0.368, 0.798, 13.902], [-5.759, 3.908, 13.914], [-4.11, 8.717, 14.084], [2.074, 6.001, 14.129], [-3.033, 3.028, 14.114], [-3.576, 5.816, 14.141], [-9.715, 8.521, 14.268], [-9.06, 5.781, 14.352], [-0.805, 2.088, 15.893], [-2.218, 7.783, 15.911], [-8.296, 10.591, 16.001], [-6.934, 4.832, 16.114], [-7.848, 7.658, 16.063], [-1.88, 4.713, 15.971], [0.948, 4.194, 16.347], [-4.079, 4.194, 16.447], [0.43, 6.966, 16.384], [-4.98, 6.926, 16.477], [-5.682, 9.639, 16.465], [-10.059, 7.085, 16.55], [-2.16, 3.228, 18.144], [-8.178, 6.146, 18.291], [-2.718, 6.005, 18.136], [-8.789, 8.92, 18.256], [-3.746, 8.745, 18.14], [2.299, 5.946, 18.1], [0.213, 5.397, 18.639], [-5.986, 8.15, 18.715], [-0.949, 8.217, 18.557], [-6.91, 11.041, 18.642], [-5.586, 5.269, 18.748], [0.503, 2.389, 18.604], [1.938, 4.443, 20.546], [-4.089, 7.201, 20.419], [1.361, 7.179, 20.346], [-4.73, 9.947, 20.379], [-3.643, 4.302, 20.352], [-9.613, 7.286, 20.528], [0.133, 0.829, 20.958], [-5.988, 3.553, 20.881], [-0.815, 3.703, 20.636], [-7.011, 6.519, 21.026], [-1.38, 6.457, 20.737], [-7.425, 9.315, 20.854]]}, "structure_relaxed_in_r2scan": {"lattice_angstrom": [[4.013, 5.676, 0.0], [-12.04, 5.676, 0.0], [1.181, -0.777, 38.942]], "species": ["V", "V", "V", "Au", "V", "Au", "Au", "Au", "Au", "Au", "Au", "Au", "Ge", "V", "Au", "Au", "V", "V", "Ge", "Au", "Ge", "Au", "Ge", "Au", "Au", "Au", "Ge", "Ge", "Ge", "Ge", "Au", "Ge", "Ge", "Ge", "Ge", "Ge", "Ge", "Ge", "Ge", "Ge", "Ge", "Ge", "Ge", "Ge", "Ge", "Ge", "Ge", "Ge", "Ge", "Ge", "Ge", "Ge", "Ge", "Ge", "Ge", "Ge", "Ge", "Ge", "Ge", "Ge", "Ge", "Ge", "Ge", "Ge", "Ge", "Ge", "Ge", "Ge", "Ge", "Ge", "Ge", "Ge", "Ge", "Ge", "Ge", "Ge", "Ge", "Ge", "Ge", "Ge", "Ge", "Ge", "Ge", "Ge", "Ge", "Ge", "Ge", "Ge", "Ge", "Ge", "Ge", "Ge", "Ge", "Ge", "Ge", "Ge", "Ge", "Ge", "Ge", "Ge", "Ge", "Ge", "Ge", "Ge", "Ge", "Ge", "Ge", "Ge", "Ge", "Ge", "Ge", "Ge", "Ge", "Ge", "Ge", "Ge", "Ge", "Ge", "Ge", "Ge", "Ge", "Ge", "Ge", "Ge", "Ge", "Ge", "Ge", "Au", "Au", "Au", "V", "V", "V", "V", "Au", "Au", "Au", "Au", "Au", "Au", "Au", "Au", "V", "V", "Au", "V", "Au", "Au", "Au", "V", "Au", "Au", "Au", "Au", "V", "V", "V", "V", "Au", "Au", "Au", "Au", "Au", "Au", "Au", "Au", "V", "V", "V", "V", "Au", "Au", "Au", "Au"], "cartesian_positions_angstrom": [[-5.213, 3.659, -16.991], [-11.039, 6.611, -16.772], [-0.185, 3.439, -16.572], [-5.991, 6.39, -16.454], [-6.857, 9.023, -16.18], [-0.657, 6.236, -16.133], [-8.634, 5.046, -15.979], [-2.645, 2.535, -16.134], [-3.394, 5.372, -16.137], [-9.674, 8.601, -15.787], [2.722, 5.796, -15.753], [-3.158, 8.146, -15.668], [0.713, 4.691, -14.544], [-5.484, 8.591, -14.64], [-4.61, 3.228, -14.365], [-10.797, 5.388, -14.141], [-0.368, 2.334, -14.339], [-1.859, 4.215, -14.155], [-7.032, 6.064, -14.072], [-7.948, 8.413, -13.632], [-1.852, 6.712, -13.672], [-4.43, 6.184, -13.675], [-10.302, 7.646, -12.892], [2.498, 5.859, -12.972], [-8.198, 4.396, -12.485], [0.129, 4.222, -12.092], [-5.691, 8.056, -12.203], [-1.879, 2.642, -12.125], [-3.88, 4.265, -11.993], [-6.062, 2.96, -11.969], [-9.118, 9.35, -11.264], [-8.056, 5.578, -10.221], [-10.036, 7.058, -10.202], [3.952, 5.62, -10.086], [0.043, 5.656, -10.094], [-6.047, 7.0, -10.008], [-1.964, 7.098, -10.001], [-3.963, 5.672, -9.96], [-1.994, 1.453, -9.942], [-10.049, 8.48, -8.079], [-8.032, 4.289, -8.088], [-8.036, 9.93, -8.02], [0.027, 4.296, -8.034], [-6.017, 8.516, -8.045], [-6.032, 2.852, -8.012], [-4.007, 4.242, -7.988], [-1.978, 2.896, -7.978], [-6.02, 7.095, -6.02], [-2.007, 7.095, -6.02], [-10.033, 7.095, -6.02], [-2.007, 1.419, -6.02], [-8.027, 5.676, -6.02], [-4.013, 5.676, -6.02], [0.0, 0.0, -6.02], [0.0, 5.676, -6.02], [-8.027, 4.257, -4.013], [-4.013, 4.257, -4.013], [-8.027, 9.932, -4.013], [0.0, 4.257, -4.013], [-6.02, 8.514, -4.013], [-6.02, 2.838, -4.013], [2.007, 2.838, -4.013], [-2.007, 2.838, -4.013], [-6.02, 7.095, -2.007], [-2.007, 7.095, -2.007], [-10.033, 7.095, -2.007], [-2.007, 1.419, -2.007], [-8.027, 5.676, -2.007], [-4.013, 5.676, -2.007], [0.0, 0.0, -2.007], [0.0, 5.676, -2.007], [-8.027, 4.257, 0.0], [-4.013, 4.257, 0.0], [-8.027, 9.932, 0.0], [0.0, 4.257, 0.0], [-6.02, 8.514, 0.0], [-6.02, 2.838, 0.0], [2.007, 2.838, 0.0], [-2.007, 2.838, 0.0], [-6.02, 7.095, 2.007], [-2.007, 7.095, 2.007], [-10.033, 7.095, 2.007], [-2.007, 1.419, 2.007], [-8.027, 5.676, 2.007], [-4.013, 5.676, 2.007], [0.0, 0.0, 2.007], [0.0, 5.676, 2.007], [-8.027, 4.257, 4.013], [-4.013, 4.257, 4.013], [-8.027, 9.932, 4.013], [0.0, 4.257, 4.013], [-6.02, 8.514, 4.013], [-6.02, 2.838, 4.013], [2.007, 2.838, 4.013], [-2.007, 2.838, 4.013], [-6.02, 7.095, 6.02], [-2.007, 7.095, 6.02], [-10.033, 7.095, 6.02], [-2.007, 1.419, 6.02], [-8.027, 5.676, 6.02], [-4.013, 5.676, 6.02], [0.0, 0.0, 6.02], [0.0, 5.676, 6.02], [-8.062, 9.848, 7.977], [-4.053, 4.185, 7.964], [-1.978, 2.908, 7.978], [-5.993, 8.545, 8.0], [0.024, 4.302, 8.029], [-10.078, 8.465, 8.041], [-8.029, 4.327, 8.095], [-2.068, 8.482, 8.083], [3.885, 5.6, 9.918], [-1.985, 1.512, 9.949], [-4.017, 5.548, 9.958], [-5.972, 7.098, 9.973], [0.036, 5.788, 9.984], [-10.208, 7.092, 10.1], [-2.078, 7.03, 10.12], [-8.075, 5.786, 10.159], [-5.372, 8.236, 12.068], [-4.378, 4.356, 12.102], [0.963, 2.554, 12.136], [0.656, 4.956, 12.198], [3.351, 4.777, 12.201], [-1.543, 2.041, 12.352], [-7.612, 4.842, 12.386], [-2.364, 7.626, 12.526], [-6.9, 9.414, 13.712], [-6.283, 6.656, 13.869], [-0.706, 6.227, 13.907], [0.397, 0.704, 13.778], [-5.87, 3.986, 13.881], [-4.119, 8.672, 14.12], [2.079, 6.026, 14.116], [-3.06, 3.052, 14.128], [-3.565, 5.835, 14.17], [-9.666, 8.459, 14.251], [-9.017, 5.734, 14.396], [-0.729, 2.077, 15.806], [-2.162, 7.839, 15.889], [-8.235, 10.583, 15.911], [-6.919, 4.881, 16.136], [-7.824, 7.664, 16.024], [-1.804, 4.704, 15.884], [0.994, 4.174, 16.351], [-4.091, 4.167, 16.44], [0.461, 6.957, 16.393], [-4.951, 6.882, 16.48], [-5.688, 9.57, 16.461], [-10.027, 7.074, 16.544], [-2.105, 3.244, 18.053], [-8.145, 6.215, 18.292], [-2.644, 6.013, 18.048], [-8.747, 8.966, 18.16], [-3.717, 8.736, 18.077], [2.392, 5.962, 17.997], [0.22, 5.392, 18.597], [-5.942, 8.141, 18.744], [-0.891, 8.223, 18.575], [-6.831, 10.997, 18.628], [-5.591, 5.241, 18.736], [0.495, 2.346, 18.564], [1.969, 4.402, 20.409], [-4.047, 7.172, 20.328], [1.414, 7.145, 20.232], [-4.669, 9.887, 20.371], [-3.571, 4.336, 20.27], [-9.615, 7.342, 20.447], [0.226, 0.785, 20.889], [-5.938, 3.523, 20.896], [-0.804, 3.689, 20.592], [-7.066, 6.487, 21.042], [-1.344, 6.443, 20.673], [-7.395, 9.342, 20.85]]}}], "notes_on_the_results": {"notes": ["at hole barriers under 0.02 eV the Fermi level is inside r²SCAN's own valence band, whose holes may hold the barrier up", "in 3 of its 4 cells the two crystals have mixed, so the interface isn't abrupt: the barrier there is that of the mixed layer found, and not of the contact's own crystal and face, and the interface energy includes the heat of that reaction, as far as this thin cell and short search let it go"]}, "run_times": ["structure search with the learned potential PET-MAD, 8 runs (168 to 263 atoms): 748 to 1,376 s each on 16 vCPUs (AMD EPYC).", "r²SCAN relaxation in our DFT code, 2 runs (181 to 263 atoms): 289 to 503 s each on 60 vCPUs (AMD EPYC, Intel Xeon).", "r²SCAN single point in our DFT code (263 atoms): 3,064 s on 60 vCPUs (Intel Xeon).", "r²SCAN relaxation in our DFT code, 2 runs (171 to 174 atoms): 458 to 722 s each on 16 vCPUs (AMD EPYC, Intel Xeon).", "r²SCAN single point in our DFT code, 3 runs (171 to 181 atoms): 130 to 189 s each on 60 vCPUs (Intel Xeon)."]}